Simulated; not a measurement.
{"material": "amorphous Ta₉₁Hf₉ oxide", "family": "optical oxide films and glasses", "design": {"base": "Ta", "second": "Hf", "second_percent": 9, "third": null, "third_percent": 0, "fourth": null, "fourth_percent": 0}, "nominal_atomic_percent": {"Hf": 2.6, "O": 71.06, "Ta": 26.34}, "method": "One cell of this glass, which learned potentials quenched from the melt and DFT then relaxed. One cell's values scatter about the glass's. Springs kept the hot anions from pairing. So fast a quench leaves more disorder than a real glass has, and the composition may really crystallise or unmix. VASP then calculated the cells in r²SCAN+rVV10 at one k-point, without spin. A cell counts as relaxed if no force is over 0.15 eV/Å. A learned potential proposes how the ions follow a strain or a field, and directions in which it slides are pinned. That can leave one cell's modulus a fifth too high. The moduli are Voigt's averages, an upper bound. Neighbours are counted within 1.32 times the cation's usual distance to its three nearest anions, and their means are over the cations. The mean bond length averages each kind of bond's median. The formation energy is from the elements' crystals and molecules, whose runs had their own cutoff and k-meshes, with no correction. The electrons' responses are plain r²SCAN's. The spectrum is of independent electrons on a finer mesh, with the empty bands raised by HSE06's shift. Tauc's line is fitted where α is 30,000 to 200,000 per cm, and no gap is given where it ends well below the cells' lowest transitions. The index is at 633 nm, from ε∞ in a finite field, with that spectrum's dispersion.", "check_against_measurements": {"summary": "Against measurements on dense films and bulk glasses of oxides and oxynitrides, this method's mean error, and its root-mean-square error in a change, were: density 1% low and 5% (45 cases); Young's modulus 18% low and 21% (29 cases); index 1% high and 3% (34 cases); dielectric constant κ 3% low and 37% (76 cases); Tauc gap 13% low and 23% (31 cases, and 1 with no value). Over amorphous materials of all sorts, they were 1% high and 2% for 50 bond lengths, and 1% high and 13% for 53 coordination numbers. No formation energy or thermal conductivity was compared.", "properties": {"density": {"bar": "met", "least_change_taken_as_resolved": "12%"}, "Young's modulus": {"bar": "missed, with an error in a change of 21% (23% among films), against a bar of 11% and 64% for predicting no change", "least_change_taken_as_resolved": "26%"}, "refractive index": {"bar": "missed, with an error in a change of 4.1% among films, against a bar of 3.5% and 19% for predicting no change", "least_change_taken_as_resolved": "7%"}, "dielectric constant κ": {"bar": "missed, with an error in a change of 37% (45% among films), against a bar of 15% and 90% for predicting no change", "least_change_taken_as_resolved": "57%"}, "Tauc gap": {"bar": "missed, with an error in a change of 23%, against a bar of 9% and 39% for predicting no change", "least_change_taken_as_resolved": "26%"}, "mean bond length": {"bar": "missed, with an error in a change of 2.7% among films, against a bar of 2% and 22% for predicting no change", "least_change_taken_as_resolved": "4%"}, "mean coordination number": {"bar": "missed, with an error in a change of 13% (15% among films), against a bar of 10% and 69% for predicting no change", "least_change_taken_as_resolved": "17%"}}}, "atoms_in_the_cell": {"Hf": 3, "O": 71, "Ta": 26}, "density_g_per_cm3": 7.494, "youngs_modulus_gpa": 93.641, "mean_coordination": 5.759, "mean_bond_length_angstrom": 1.974, "formation_energy_ev_per_atom": -3.072, "static_dielectric_constant": 15.957, "refractive_index": 2.07, "tauc_gap_ev": 4.728, "bulk_modulus_gpa": 73.251, "shear_modulus_gpa": 36.381, "electronic_dielectric_constant": 4.112, "hse06_gap_between_levels_at_gamma_ev": 4.761, "failures": [], "structure_from_the_learned_potential": {"cubic_cell_side_angstrom": 11.247, "positions_angstrom": {"Hf": [[2.25, 2.865, 9.178], [9.584, 6.958, 5.958], [9.43, 1.139, 6.465]], "O": [[2.236, 11.219, 1.469], [11.11, 8.419, 2.596], [2.163, 7.517, 9.178], [5.861, 9.533, 6.113], [2.719, 4.283, 3.785], [3.627, 9.435, 4.668], [7.022, 7.241, 1.752], [5.729, 10.582, 2.311], [2.2, 10.242, 8.878], [5.011, 11.132, 8.004], [4.848, 5.265, 2.633], [8.045, 6.824, 4.684], [3.878, 10.258, 10.638], [5.075, 6.284, 4.736], [8.393, 9.592, 3.335], [3.763, 0.636, 3.442], [1.65, 6.225, 2.769], [5.961, 7.148, 6.805], [5.431, 1.938, 1.264], [0.767, 4.175, 5.574], [1.205, 9.006, 6.79], [11.168, 10.736, 10.161], [6.343, 0.488, 4.684], [8.493, 7.084, 7.914], [1.555, 1.33, 10.197], [5.692, 2.331, 9.683], [8.065, 11.085, 6.963], [10.985, 0.275, 7.674], [0.501, 3.01, 8.199], [9.681, 4.964, 6.658], [3.01, 6.359, 0.5], [6.674, 4.502, 4.541], [9.675, 8.396, 10.97], [6.329, 4.793, 8.314], [10.68, 6.195, 4.32], [2.08, 5.351, 7.958], [7.822, 5.044, 2.466], [4.601, 6.549, 9.228], [7.721, 9.837, 0.66], [10.028, 0.265, 4.768], [4.963, 2.709, 4.059], [5.904, 8.665, 9.098], [2.773, 8.689, 2.267], [0.724, 4.219, 1.748], [5.926, 8.231, 3.761], [3.008, 6.94, 5.657], [10.671, 5.565, 9.158], [6.18, 2.008, 6.95], [10.089, 3.754, 3.474], [3.936, 4.089, 9.613], [1.332, 9.056, 0.115], [1.008, 10.43, 3.94], [3.542, 3.581, 0.873], [9.057, 0.628, 10.525], [5.622, 5.294, 0.143], [7.625, 6.693, 10.183], [0.397, 6.55, 0.313], [7.343, 3.614, 0.232], [9.386, 5.506, 0.094], [0.276, 6.67, 6.772], [9.317, 2.08, 8.286], [3.528, 2.223, 7.883], [10.565, 2.948, 10.734], [4.365, 4.218, 6.466], [10.207, 10.702, 1.823], [10.09, 8.783, 5.275], [8.599, 2.621, 5.486], [10.537, 8.448, 8.636], [3.736, 8.559, 7.354], [7.45, 2.104, 2.938], [1.582, 4.484, 10.363]], "Ta": [[11.191, 4.688, 0.107], [0.122, 4.722, 7.329], [8.212, 3.45, 3.864], [3.148, 5.021, 1.941], [5.407, 3.326, 11.224], [9.535, 7.041, 9.603], [4.491, 4.371, 4.652], [10.341, 9.935, 3.815], [6.674, 6.336, 3.582], [9.517, 10.24, 0.208], [5.203, 3.188, 7.973], [0.462, 9.876, 8.246], [7.475, 5.467, 0.571], [6.959, 9.196, 2.302], [6.295, 0.061, 6.478], [6.411, 6.698, 8.495], [5.539, 1.166, 3.021], [2.979, 5.939, 9.85], [4.702, 8.111, 5.506], [1.211, 7.762, 1.57], [2.047, 10.742, 10.953], [2.702, 10.318, 3.237], [2.069, 7.297, 7.188], [0.436, 4.797, 3.79], [4.371, 9.651, 8.852], [10.469, 1.475, 9.573]]}}, "structure_relaxed_by_dft": {"cubic_cell_side_angstrom": 11.221, "positions_angstrom": {"Hf": [[2.278, 2.875, 9.185], [9.566, 6.956, 5.954], [9.391, 1.147, 6.463]], "O": [[2.268, 11.211, 1.458], [11.062, 8.401, 2.612], [2.2, 7.528, 9.166], [5.825, 9.518, 6.105], [2.662, 4.214, 3.778], [3.603, 9.403, 4.653], [6.979, 7.215, 1.737], [5.633, 10.522, 2.331], [2.21, 10.219, 8.843], [4.981, 11.109, 8.016], [4.769, 5.168, 2.611], [8.046, 6.783, 4.665], [3.873, 10.178, 10.622], [5.043, 6.256, 4.686], [8.351, 9.577, 3.316], [3.742, 0.667, 3.506], [1.633, 6.202, 2.788], [5.974, 7.128, 6.744], [5.415, 1.917, 1.29], [0.735, 4.138, 5.581], [1.202, 8.983, 6.752], [11.147, 10.718, 10.113], [6.364, 0.479, 4.696], [8.493, 7.083, 7.912], [1.548, 1.324, 10.171], [5.674, 2.308, 9.648], [8.06, 11.042, 6.997], [10.966, 0.3, 7.632], [0.519, 3.004, 8.224], [9.624, 4.952, 6.671], [3.005, 6.341, 0.528], [6.652, 4.479, 4.515], [9.637, 8.406, 10.961], [6.338, 4.794, 8.28], [10.665, 6.168, 4.338], [2.093, 5.356, 7.958], [7.796, 5.022, 2.448], [4.637, 6.572, 9.217], [7.682, 9.866, 0.67], [9.983, 0.297, 4.746], [4.97, 2.695, 4.063], [5.954, 8.656, 9.038], [2.762, 8.678, 2.271], [0.808, 4.199, 1.72], [5.921, 8.198, 3.766], [2.991, 6.906, 5.632], [10.656, 5.529, 9.168], [6.18, 2.003, 6.935], [10.073, 3.735, 3.415], [3.958, 4.114, 9.548], [1.298, 9.046, 0.134], [0.991, 10.446, 3.929], [3.501, 3.518, 0.789], [9.046, 0.668, 10.472], [5.592, 5.265, 0.143], [7.61, 6.674, 10.158], [0.388, 6.557, 0.314], [7.345, 3.593, 0.224], [9.371, 5.507, 0.107], [0.261, 6.641, 6.778], [9.312, 2.134, 8.252], [3.515, 2.233, 7.851], [10.564, 2.945, 10.728], [4.349, 4.243, 6.452], [10.172, 10.71, 1.816], [10.055, 8.785, 5.271], [8.578, 2.637, 5.468], [10.553, 8.407, 8.63], [3.732, 8.513, 7.329], [7.443, 2.057, 2.932], [1.6, 4.501, 10.337]], "Ta": [[11.176, 4.688, 0.09], [0.095, 4.706, 7.329], [8.195, 3.431, 3.836], [3.059, 4.929, 1.903], [5.415, 3.283, 11.203], [9.534, 7.035, 9.619], [4.443, 4.354, 4.624], [10.293, 9.936, 3.802], [6.664, 6.302, 3.576], [9.476, 10.267, 0.195], [5.192, 3.208, 7.936], [0.467, 9.865, 8.208], [7.445, 5.457, 0.557], [6.912, 9.17, 2.28], [6.287, 0.058, 6.503], [6.44, 6.706, 8.444], [5.538, 1.143, 3.051], [3.014, 5.946, 9.838], [4.69, 8.082, 5.473], [1.207, 7.75, 1.598], [2.043, 10.708, 10.917], [2.691, 10.329, 3.232], [2.065, 7.273, 7.176], [0.44, 4.765, 3.788], [4.373, 9.596, 8.834], [10.483, 1.498, 9.524]]}}, "run_times": ["melt and quench on the learned potential PET-MAD-S 1.6 (with VASP's single points, to correct its pressure), 6 runs (97 to 100 atoms): 2,884 to 7,068 s each on 4 vCPUs (AMD EPYC, Intel Xeon).", "r²SCAN+rVV10 relaxation in VASP, 6 runs (97 to 100 atoms): 378 to 1,340 s each on 16 vCPUs (AMD EPYC).", "r²SCAN response to a field in VASP, 4 runs (97 to 100 atoms): 1,518 to 2,624 s each on 16 vCPUs (AMD EPYC).", "r²SCAN response to a field in VASP (again, by damped steps, as the Born charges had missed their sum rule) (100 atoms): 3,429 s on 16 vCPUs (AMD EPYC).", "r²SCAN+rVV10 force constants in VASP, 4 runs (97 to 100 atoms): 448 to 816 s each on 16 vCPUs (AMD EPYC).", "r²SCAN+rVV10 elastic constants in VASP, with no result: 831 s on 16 vCPUs (Intel Xeon).", "HSE06 levels in VASP, 4 runs (97 to 100 atoms): 226 to 358 s each on 16 vCPUs (AMD EPYC).", "r²SCAN optical spectrum in VASP, 4 runs (97 to 100 atoms): 769 to 919 s each on 16 vCPUs (AMD EPYC).", "r²SCAN+rVV10 elastic constants in VASP, 5 runs (97 to 100 atoms): 601 to 1,476 s each on 16 vCPUs (AMD EPYC)."]}